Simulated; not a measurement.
{"series": "Permittivity and gap: rutile TiO₂ with n times 2 Al for Ti and 1 O vacancy, in the lowest arrangement found, as a (001) film at +1% biaxial strain", "what_changes": "the share", "about": "These values are gathered from the members' own records, and the series may have further members that aren't given here. A pair of members is compared in the methods that have both. The methods disagree on it if two put it in opposite orders, each by more than any stated margin, and it's otherwise too close to tell if one is within that margin. Signs are counted likewise. A percentage is null where the mean size is within the margin. Agreement between methods doesn't show that they're right.", "quantities": [{"quantity": "1000 over the static permittivity normal to the film", "methods_and_checks": [{"for": ["n = 0"], "about": "DFT in VASP at 0 K, in small ordered cells, from structures that the learned potential PET-MAD proposed. Each functional has its own relaxations. A ferroelectric cell's permittivity is that of one frozen domain. So a dopant or strain that makes it more polar can lower it here, and yet raise it at room temperature, by bringing the Curie point nearer. No such permittivity has a check against measurements. Of the checks against measurements that bear on such cells, r²SCAN+rVV10 passed 1 and missed 3, as the members' records say. Undoped rutile TiO₂ is much too soft here. Its permittivity in r²SCAN+rVV10 is about 270 along a and 440 along c, against a measured 90 and 167 at room temperature, and 115 and 251 at 4 K (Samara and Peercy). So it probably turns polar too readily with strain or dopants. In PBEsol even the stress-free crystal distorts, by its vibration at (½, ½, ¼), which the real one doesn't."}, {"for": ["n = 1 in 16 formula units, Ti₁₄Al₂O₃₁", "n = 1 in 8 formula units, Ti₆Al₂O₁₅"], "about": "DFT in VASP at 0 K, in small ordered cells, from structures that the learned potential PET-MAD proposed. Each functional has its own relaxations. A ferroelectric cell's permittivity is that of one frozen domain. So a dopant or strain that makes it more polar can lower it here, and yet raise it at room temperature, by bringing the Curie point nearer. No such permittivity has a check against measurements. Of the checks against measurements that bear on such cells, r²SCAN+rVV10 passed 1 and missed 4, as the members' records say. It missed the check of changes with doping and alloying. A doped cell is one arrangement in one shape of cell, either of which can decide the sign of a change. Undoped rutile TiO₂ is much too soft here. Its permittivity in r²SCAN+rVV10 is about 270 along a and 440 along c, against a measured 90 and 167 at room temperature, and 115 and 251 at 4 K (Samara and Peercy). So it probably turns polar too readily with strain or dopants. In PBEsol even the stress-free crystal distorts, by its vibration at (½, ½, ¼), which the real one doesn't."}], "members": [{"member": "n = 0", "note": "Its own record lists a doubt.", "r²SCAN+rVV10": 2.5, "PBEsol": 1.9}, {"member": "n = 1 in 16 formula units, Ti₁₄Al₂O₃₁", "note": "Its own record lists a doubt.", "PBEsol": 6.0}, {"member": "n = 1 in 8 formula units, Ti₆Al₂O₁₅", "note": "As the cell repeats, its added Al atoms form endless sheets of sites under 4.7 Å apart. By formal charges, its ions' shifts give a polarisation in µC/cm² of 13.5 in r²SCAN+rVV10, 14.7 in PBEsol and 12.5 in the LDA.", "r²SCAN+rVV10": 14.2, "PBEsol": 12.2}]}, {"quantity": "1000 over the mean static permittivity", "methods_and_checks": [{"for": ["n = 0"], "about": "DFT in VASP at 0 K, in small ordered cells, from structures that the learned potential PET-MAD proposed. Each functional has its own relaxations. A ferroelectric cell's permittivity is that of one frozen domain. So a dopant or strain that makes it more polar can lower it here, and yet raise it at room temperature, by bringing the Curie point nearer. No such permittivity has a check against measurements. Of the checks against measurements that bear on such cells, r²SCAN+rVV10 passed 1 and missed 3, as the members' records say. Undoped rutile TiO₂ is much too soft here. Its permittivity in r²SCAN+rVV10 is about 270 along a and 440 along c, against a measured 90 and 167 at room temperature, and 115 and 251 at 4 K (Samara and Peercy). So it probably turns polar too readily with strain or dopants. In PBEsol even the stress-free crystal distorts, by its vibration at (½, ½, ¼), which the real one doesn't."}, {"for": ["n = 1 in 16 formula units, Ti₁₄Al₂O₃₁", "n = 1 in 8 formula units, Ti₆Al₂O₁₅"], "about": "DFT in VASP at 0 K, in small ordered cells, from structures that the learned potential PET-MAD proposed. Each functional has its own relaxations. A ferroelectric cell's permittivity is that of one frozen domain. So a dopant or strain that makes it more polar can lower it here, and yet raise it at room temperature, by bringing the Curie point nearer. No such permittivity has a check against measurements. Of the checks against measurements that bear on such cells, r²SCAN+rVV10 passed 1 and missed 4, as the members' records say. It missed the check of changes with doping and alloying. A doped cell is one arrangement in one shape of cell, either of which can decide the sign of a change. Undoped rutile TiO₂ is much too soft here. Its permittivity in r²SCAN+rVV10 is about 270 along a and 440 along c, against a measured 90 and 167 at room temperature, and 115 and 251 at 4 K (Samara and Peercy). So it probably turns polar too readily with strain or dopants. In PBEsol even the stress-free crystal distorts, by its vibration at (½, ½, ¼), which the real one doesn't."}], "members": [{"member": "n = 0", "note": "Its own record lists a doubt.", "r²SCAN+rVV10": 3.5, "PBEsol": 3.4}, {"member": "n = 1 in 16 formula units, Ti₁₄Al₂O₃₁", "note": "Its own record lists a doubt."}, {"member": "n = 1 in 8 formula units, Ti₆Al₂O₁₅", "note": "As the cell repeats, its added Al atoms form endless sheets of sites under 4.7 Å apart. By formal charges, its ions' shifts give a polarisation in µC/cm² of 13.5 in r²SCAN+rVV10, 14.7 in PBEsol and 12.5 in the LDA.", "r²SCAN+rVV10": 23.6, "PBEsol": 21.6}]}, {"quantity": "the permittivity between fields of ±1 MV/cm normal to the film", "methods_and_checks": [{"for": ["n = 0"], "about": "DFT in VASP at 0 K, in small ordered cells, from structures that the learned potential PET-MAD proposed. Each functional has its own relaxations. Of the checks against measurements that bear on such cells, r²SCAN+rVV10 passed none and missed 1, as the members' records say."}, {"for": ["n = 1 in 16 formula units, Ti₁₄Al₂O₃₁", "n = 1 in 8 formula units, Ti₆Al₂O₁₅"], "about": "DFT in VASP at 0 K, in small ordered cells, from structures that the learned potential PET-MAD proposed. Each functional has its own relaxations. Of the checks against measurements that bear on such cells, r²SCAN+rVV10 passed none and missed 1, as the members' records say. A doped cell is one arrangement in one shape of cell, either of which can decide the sign of a change."}], "members": [{"member": "n = 0", "note": "Its own record lists a doubt.", "r²SCAN+rVV10": 363.0, "PBEsol": 477.0}, {"member": "n = 1 in 16 formula units, Ti₁₄Al₂O₃₁", "note": "The field switches it in r²SCAN+rVV10 and PBEsol. Its own record lists a doubt."}, {"member": "n = 1 in 8 formula units, Ti₆Al₂O₁₅", "note": "As the cell repeats, its added Al atoms form endless sheets of sites under 4.7 Å apart.", "r²SCAN+rVV10": 68.9, "PBEsol": 80.1}]}, {"quantity": "the gap, in eV", "methods_and_checks": [{"for": ["n = 0"], "about": "DFT in VASP at 0 K, in small ordered cells, from structures that the learned potential PET-MAD proposed. Each functional has its own relaxations, but for the hybrids and any G₀W₀, which are on the r²SCAN+rVV10 structures. Of the checks against measurements that bear on such cells, HSE06 passed 1 and missed none, as the members' records say."}, {"for": ["n = 1 in 16 formula units, Ti₁₄Al₂O₃₁", "n = 1 in 8 formula units, Ti₆Al₂O₁₅"], "about": "DFT in VASP at 0 K, in small ordered cells, from structures that the learned potential PET-MAD proposed. Each functional has its own relaxations, but for the hybrids and any G₀W₀, which are on the r²SCAN+rVV10 structures. Of the checks against measurements that bear on such cells, HSE06 passed 1 and missed none, as the members' records say. A doped cell is one arrangement in one shape of cell, either of which can decide the sign of a change."}], "members": [{"member": "n = 0", "note": "Its own record lists a doubt.", "r²SCAN+rVV10": 2.24, "PBEsol": 1.91, "HSE06": 3.42, "dielectric-dependent hybrid": 3.06}, {"member": "n = 1 in 16 formula units, Ti₁₄Al₂O₃₁", "note": "Its own record lists a doubt.", "r²SCAN+rVV10": 2.32, "PBEsol": 2.05, "HSE06": 3.5, "dielectric-dependent hybrid": 3.32}, {"member": "n = 1 in 8 formula units, Ti₆Al₂O₁₅", "note": "As the cell repeats, its added Al atoms form endless sheets of sites under 4.7 Å apart.", "r²SCAN+rVV10": 2.56, "PBEsol": 2.17, "HSE06": 3.79, "dielectric-dependent hybrid": 3.79}], "agreement": {"margin": 0.02, "all methods": {"on_each_member's_sign": {"agree": 3, "disagree": 0}, "on_each_pair's_order": {"agree": 3, "disagree": 0}}, "PBEsol against r²SCAN+rVV10": {"on_each_member's_sign": {"agree": 3, "disagree": 0}, "on_each_pair's_order": {"agree": 3, "disagree": 0}, "mean_difference": -0.33, "mean_absolute_difference_as_percent_of_the_mean_size": 13.9, "mean_absolute_difference_in_changes_between_members_as_percent_of_their_mean_size": 37.5}, "HSE06 against r²SCAN+rVV10": {"on_each_member's_sign": {"agree": 3, "disagree": 0}, "on_each_pair's_order": {"agree": 3, "disagree": 0}, "mean_difference": 1.2, "mean_absolute_difference_as_percent_of_the_mean_size": 50.4, "mean_absolute_difference_in_changes_between_members_as_percent_of_their_mean_size": 15.6}, "dielectric-dependent hybrid against r²SCAN+rVV10": {"on_each_member's_sign": {"agree": 3, "disagree": 0}, "on_each_pair's_order": {"agree": 3, "disagree": 0}, "mean_difference": 1.02, "mean_absolute_difference_as_percent_of_the_mean_size": 42.8, "mean_absolute_difference_in_changes_between_members_as_percent_of_their_mean_size": 128.1}}}]}